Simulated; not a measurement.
{"formula": "Sc3Zr", "space_group": "P6_3/mmc", "property": "electric field gradients and quadrupole couplings", "method": {"name": "r²SCAN", "program": "dft", "known_error": "In our tests on 74 crystals, none a known magnet or with a U, 83 quadrupole couplings lay typically 10% from the measured ones, but small ones can be far off, and in four salts with nearly degenerate d orbitals Fe's Mössbauer splittings were mostly 1.6 to 3 times too large."}, "notes": ["The gradients are for atoms at rest. Vzz is the tensor's principal value of largest size. A coupling is the size of eQVzz/h, for the isotope's tabulated quadrupole moment Q (Stone, IAEA, INDC(NDS)-0833, 2021).", "The gradients are those of the magnetic state, whose order, uneven filling of the orbitals or slight distortion can give a site a gradient or an asymmetry that the structure's symmetry forbids. Where it makes a site's atoms differ, the largest is given. An NQR line leaves out the hyperfine field of that order, which would split it.", "The remaining notes are on the crystal's structure and ground state.", "r²SCAN can give a metal moments that are too large, or that the real one lacks, and can choose the wrong order."], "caution": "Some of these results are doubtful; see the notes after them.", "values": {"sites": {"Sc": {"Vzz_1e21_V_per_m2": 1.04, "asymmetry": 0.33, "Vzz_axis": "along c", "isotope": "45Sc", "quadrupole_coupling_size_MHz": 5.52, "highest_NQR_line_MHz": 1.17}, "Zr": {"Vzz_1e21_V_per_m2": 2.05, "asymmetry": 0.0, "isotope": "91Zr", "quadrupole_coupling_size_MHz": 8.74, "highest_NQR_line_MHz": 2.62}}}, "structure": {"cell": {"a": 6.57, "c": 5.198}, "sites": [["Sc", "6h", 0.8327, 0.6654, 0.25], ["Zr", "2c", "1/3", "2/3", 0.25]], "relaxed_in": "r²SCAN", "starting_structure": "a calculated one from the Alexandria database"}, "ground_state": {"method": "r²SCAN", "program": "dft", "energy_above_hull_meV_per_atom": 36, "magnetic_order": "ferromagnetic"}, "notes_on_the_results": {"notes": ["At Zr, a coarser mesh of k-points may change the gradient by up to a quarter, or by 0.04 × 10²¹ V/m² where it is small.", "The remaining notes are on the crystal's structure and ground state.", "Another structure of this formula, one from OQMD in space group Pmmn, lies 7 meV per atom below the crystal."]}, "run_times": {"this_property": ["r²SCAN single point with electric field gradients, 2 runs (8 atoms, spin-polarised): 39 s (1,200 k-points) and 53 s (2,704 k-points) on 16 vCPUs (Intel Xeon)."]}}